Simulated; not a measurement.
{"fragment": "Ru(CH2CHCHCH2)", "formula": "RuC4H6", "face": "Ru(0001)", "about": "Part of a network of reactions for the thermal atomic layer deposition of Ru on itself. The slab was cut from the crystal at rev-vdW-DF2's lattice (a = 2.711, c = 4.276 Å), and is 6.4 Å thick, with its lowest 50% of atoms held. In rev-vdW-DF2's tests of this slab with Cl, CO and an adatom, a finer k-mesh than the energies' moved an energy of adsorption by up to 0.01 eV (0.5%), a wider cell (where the site was the same) by 0.01 eV (0.6%), and more held layers by 0.07 eV (3.3%), where the percentages are of those energies' mean size.", "method": "Plane-wave PAW DFT. rev-vdW-DF2 made the structures and vibrations, from starts that learned potentials proposed, and r²SCAN+rVV10, optB88-vdW and RPBE are single points on those structures. optB88-vdW is close kin to rev-vdW-DF2, so their agreement shows little, and RPBE has no dispersion, so it binds large fragments too weakly. A star marks what is adsorbed. Each fragment is alone in its cell on a clean face, where a film that grows is crowded and rough. Energies are electronic, with no zero-point energy unless they say so. The slab is Ru64, with its lowest 32 atoms held, in a cell of 1.02 nm² by 25 Å, with a dipole correction. Its k-mesh is 2×2 shifted for structures and 3×3 shifted for energies, which are extrapolated from a Gaussian smearing of 0.2 eV. Each energy had a search for lower electronic states. rev-vdW-DF2's also tested for a magnet, and the other methods have spin only where it found one. Free molecules and solids were relaxed in rev-vdW-DF2 too, in cells and meshes of their own, and each method has one cutoff for them and the slab. Atoms count as bonded within 1.22 times the sum of their covalent radii plus 0.1 Å, and hollows of different stacking aren't told apart. Wavenumbers are with the slab held still, so by the reduced mass the stretch of a bond to one of its atoms is too low, by up to about half where that atom is much the lighter.", "search": "The learned potential PET-MAD relaxed 112 starts, which were made by docking it at random sites. It then tried 96 changes to the lowest. Another learned potential relaxed 144 more starts. DFT relaxed 5 of the proposed structures.", "known_errors": ["Against 9 binding energies of H, O and small molecules on Ru, Rh and Ir, derived from measurements, the mean absolute error was 0.33 eV (29% of the mean size) in rev-vdW-DF2, 0.49 (43%) in r²SCAN+rVV10, 0.33 (29%) in optB88-vdW and 0.29 (25%) in RPBE. In rev-vdW-DF2, all of them were too strong. RPBE's error is mostly that of NH₃ and two alkanes, which it binds too weakly or not at all. In rev-vdW-DF2, 7 differences between them of over 0.2 eV (0.61 on average) were 25% off, and 100% had the right sign. So rev-vdW-DF2 missed our pass mark (0.2 eV and 25%, with differences under 50% off and 85% right in sign). Trends between faces are barely tested. No measured case had a halogen, a precursor or a large ligand, or was on Mo or a compound.", "In all 26 whole reactions that were checked against tabulated enthalpies (of metal halides, carbonyls and RuO₄), all four methods put the way from the gaseous precursor to the film too far uphill, by a mean 1.6 to 1.9 eV a molecule (47% to 57% of the mean size). Their spread doesn't show this error, and how it's shared among the steps is unknown.", "A random 75 early fragments were searched again, about three times as hard and from another seed. In rev-vdW-DF2 that found a state over 0.1 eV lower (3% of a mean formation energy) in 6 of them, by at most 0.8 eV. The larger ones among them had had about 50 to 65 starts on PET-MAD, where later ones have 112."], "first_starts_that_became_something_else_on_PET-MAD": {"Ru(CH2CH)2*": 2, "RuH(CH2CHCCH2)*": 1, "Ru(CH2CHCH)(CH)* + H*": 1, "Ru(CH2CH)(CH2C)* + H*": 1, "others": 2}, "formation_energy_eV": {"reaction": "Ru(solid) + 4 CH4(g) → Ru(CH2CHCHCH2)* + 5 H2(g)", "rev-vdW-DF2": 3.79, "r²SCAN+rVV10": 3.99, "optB88-vdW": 3.83, "RPBE": 5.17, "range": "1.38 eV, 33% of their mean size (0.20 eV without RPBE)", "signs": "agree"}, "in_rev-vdW-DF2": {"bonded": "Ru to 3 Ru; C to 3 Ru", "bonds_to_the_slab_Å": {"Ru1–Ru(s)": [2.33, 2.45, 2.62], "C2–Ru(s)": [2.21, 2.38, 2.49]}, "own_bonds_Å": {"C2–H3": 1.14, "Ru1–C5": 2.27, "C2–C5": 1.48, "Ru1–C7": 2.17, "C5–C7": 1.43, "Ru1–C9": 2.17, "C7–C9": 1.42}, "bader_charge_e": -0.2, "bader_charges_e": {"Ru1": 0.22, "C2": -0.27, "C5": -0.1, "C7": -0.09, "C9": -0.17}, "work_function_eV": {"clean": 5.3, "with_it": 4.45}, "d_band_centre_of_the_bonded_atoms_when_clean_eV": -1.46, "largest_move_of_a_slab_atom_Å": 0.13, "wavenumbers_cm-1": "61 97 137 159 169 179 318 332 362 405 446 514 654 666 808 862 887 903 1019 1106 1129 1183 1211 1244 1295 1417 1460 2498 2692 3002 3009 3037 3114", "poses_and_their_eV_above_it_on_the_structures_mesh": [["Ru to 3 Ru; C to 3 Ru", 0.0], ["Ru to 3 Ru; C to 1 Ru; C to 2 Ru", 0.08], ["Ru to 3 Ru", 0.13], ["Ru to 3 Ru; C to 2 Ru; C to 1 Ru", 0.14]], "structure_Å": "Ru1 0.00 0.00 1.83; C2 2.75 -1.80 1.82; H3 2.94 -2.92 1.99; H4 3.69 -1.27 2.13; C5 1.59 -1.39 2.65; H6 0.91 -2.21 2.92; C7 1.50 -0.18 3.39; H8 2.31 0.55 3.29; C9 0.26 0.21 3.97; H10 -0.42 -0.55 4.38; H11 0.18 1.20 4.43; Ru(s) 1.62 -1.07 0.07; Ru(s) 0.19 1.47 0.04; Ru(s) -1.28 -1.08 0.04; Ru(s) 2.88 -3.35 0.01; Ru(s) 4.25 -0.98 0.01"}, "run_times": ["a search for a fragment's poses with the learned potential PET-MAD (75 atoms): 792 s on 16 vCPUs (AMD EPYC).", "relaxations with a learned potential, and not DFT (75 atoms): 29 s on one shared H100.", "rev-vdW-DF2 relaxation of a slab, 6 runs (64 to 75 atoms): 29 to 282 s each on 16 vCPUs (AMD EPYC).", "rev-vdW-DF2 single point on a slab, with a search for lower electronic states, 4 runs (64 to 75 atoms): 18 to 384 s each on 16 vCPUs (AMD EPYC).", "r²SCAN+rVV10 single point on a slab, with a search for lower electronic states, 2 runs (64 to 75 atoms): 115 to 177 s each on 16 vCPUs (AMD EPYC).", "optB88-vdW single point on a slab, with a search for lower electronic states, 2 runs (64 to 75 atoms): 35 to 60 s each on 16 vCPUs (AMD EPYC).", "RPBE single point on a slab, with a search for lower electronic states, 2 runs (64 to 75 atoms): 31 to 40 s each on 16 vCPUs (AMD EPYC).", "rev-vdW-DF2 force constants of an adsorbate by finite differences in the DFT code, 2 runs (75 atoms): 518 to 788 s each on 16 vCPUs (AMD EPYC)."]}